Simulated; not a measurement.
{"formula": "CrSn2F11", "space_group": "Iba2", "property": "magnetic ground state among collinear orders", "method": {"name": "r²SCAN+U (U = 1 eV on Cr)", "program": "dft", "known_error": "On oxides and halides with a U in our tests, it told rightly whether a magnet has a net moment or is an antiferromagnet in 158 of 184, missed measured ordered moments by 0.3 μB on average, and gave an order to 10 of 11 that really have none. Its competing phases and elements may have used any of our builds. Put on one zero, their energies agreed within 0.13 meV per atom in nine of ten, but about one magnetic run in fifty ended in another state."}, "notes": ["The moments are spins alone, and a site's is that within a sphere whose radius is about 0.4 of its atom's shortest bond.", "The values with spin–orbit coupling rest on a further run, with no atom moved and the spins started along c. All the others leave it out.", "In our tests on five chlorides and bromides, the gap in r²SCAN with a U was up to 1.5 eV too narrow. We have tested no fluoride, whose gap may be several eV too narrow."], "caution": "Some of these results are doubtful; see the notes after them.", "structure": {"cell": {"a": 7.699, "b": 8.966, "c": 9.552}, "sites": [["Cr", "4a", 0, 0, 0], ["Sn", "8c", 0.1265, 0.3143, 0.2291], ["F", "4b", 0, 0.5, 0.1473], ["F", "8c", 0.0936, 0.1174, 0.3483], ["F", "8c", 0.0971, 0.2028, 0.052], ["F", "8c", 0.1361, 0.2883, 0.7578], ["F", "8c", 0.161, 0.4191, 0.3985], ["F", "8c", 0.1822, 0.0633, 0.6221]], "relaxed_in": "r²SCAN+U (U = 1 eV on Cr)", "starting_structure": "a calculated one from the Alexandria database"}, "values": {"magnetic_order": "ferromagnetic", "kind_of_order_is_decided_in_this_method": false, "net_moment_μB_per_formula_unit": 3.0, "magnetisation_T": 0.21, "site_moments_μB": {"Cr": 2.41}, "with_spin_orbit": {"sizes_of_spin_moments_μB": {"Cr": 2.41}, "net_spin_moment_μB_per_formula_unit": 3.0}, "without_it_on_the_same_k_points": {"sizes_of_spin_moments_μB": {"Cr": 2.41}, "net_spin_moment_μB_per_formula_unit": 3.0}, "list_of_orders": [{"order": "parallel spins", "energy_meV_per_magnetic_atom": 0}, {"order": "spins opposed in none of the Cr–Cr pairs at 4.78 Å and half at 5.91 Å", "energy_meV_per_magnetic_atom": 0.1}, {"order": "spins opposed in all of the Cr–Cr pairs at 4.78 Å and none at 5.91 Å", "energy_meV_per_magnetic_atom": 0.1}, {"order": "spins opposed in half of the Cr–Cr pairs at 4.78 Å and half at 5.91 Å", "energy_meV_per_magnetic_atom": 0.2}]}, "ground_state": {"method": "r²SCAN+U", "program": "dft", "energy_above_hull_meV_per_atom": 89}, "notes_on_the_results": {"notes": ["By their coarse meshes of k-points, the list's energies can be several meV off.", "The lowest orders that were compared lie within 1 meV per magnetic atom of each other, so in this method the crystal would order only below about 10 K, if at all, unless other pairs of spins couple more strongly.", "The crystal's relaxation moved far from the starting structure.", "The crystal's relaxation began in space group Ibam with 28 atoms in the primitive cell, and didn't keep that symmetry.", "The magnetic order is undecided, since the lowest states are too close to rank with confidence. One of them has opposed spins and no net moment, and the values are for another.", "This is the lowest state found from 13 collinear starts. The list's distances and energies, per Cr, are from rougher runs with fewer k-points, on the structure relaxed from parallel spins. With the full k-points, and relaxed only where that promised a gain, the best other state lies 0.1 meV per Cr higher. The gap depends on the order: in r²SCAN+U and on the same k-points, another state, with opposed spins and no net moment, has a gap that is 0.13 eV wider. In the rougher runs, an opposed order at +0.3 meV per Cr has a gap in r²SCAN+U that is 0.22 eV wider than parallel spins'. The list leaves out further states, from +0.2 up.", "A run that starts from free atoms' orbitals, with high parallel spins, ends instead in another insulating state. That lies 11 meV per atom above the lowest state that a search of the orbitals finds, with both on a starting guess that a learned potential had relaxed and DFT hadn't."]}}